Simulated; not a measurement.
{"formula": "Ca2Ru3O8", "space_group": "C2/m", "property": "band gap and magnetic moments under pressure", "method": {"name": "r²SCAN, from cells of slightly less and more volume with the shape and atoms relaxed, at 0 K", "program": "dft", "known_error": "In our tests of r²SCAN on nine mostly stiff crystals without moments, the gap's dE/d ln V was on average 1.0 eV from the measured one and its dE/dP 7 meV per GPa, though a soft crystal's error per GPa can be many times that, and those tests say nothing of a magnet's slopes."}, "notes": ["The remaining notes are on the crystal's structure and ground state.", "r²SCAN can choose the wrong magnetic order, or give one to a crystal that really has none."], "caution": "The crystal's structure or ground state is in some doubt; see the notes after the results.", "values": {"gap_slope_with_pressure_meV_per_GPa": -13.0, "gap_slope_with_log_volume_eV": 1.74, "least_direct_gap_slope_with_log_volume_eV": 1.89, "log_moment_slope_with_log_volume": 0.11, "hydrostatic_bulk_modulus_GPa": 134}, "structure": {"cell": {"a": 11.111, "b": 6.291, "c": 5.067, "beta": 110.21}, "sites": [["Ca", "4i", 0.2776, 0, 0.8402], ["Ru", "2a", 0, 0, 0], ["Ru", "4h", 0, 0.258, 0.5], ["O", "4i", 0.0982, 0, 0.4168], ["O", "4i", 0.4013, 0, 0.5588], ["O", "8j", 0.1086, 0.2183, 0.9]], "relaxed_in": "r²SCAN", "starting_structure": "a calculated one from the Alexandria database"}, "ground_state": {"method": "r²SCAN", "program": "dft", "energy_above_hull_meV_per_atom": 35, "band_gap_eV": 0.37, "magnetic_order": "antiferromagnetic"}, "notes_on_the_results": {"notes": ["With 1% less and more volume (steps of 0.01 in ln V), and the shape and atoms relaxed, in the same magnetic order, the pressure changes by +1.37 and −1.31 GPa, which is a bulk modulus of 134 GPa. Each 1% of volume changes a by 0.43%, b by 0.21% and c by 0.35%, and the angles too.", "The r²SCAN gap changes by −18 meV when squeezed and by +17 meV when stretched, so dE/d ln V is 1.74 eV and dE/dP is −13.0 meV per GPa.", "The least direct gap changes by −19 meV when squeezed and by +19 meV when stretched, so its dE/d ln V is 1.89 eV and its dE/dP is −14.1 meV per GPa.", "The integral of the spin density's size, which is 0.43 μB per atom, changes by −0.11% when squeezed and by +0.11% when stretched, so d ln m/d ln V is 0.11.", "The remaining notes are on the crystal's structure and ground state.", "Without a U, the gap in r²SCAN of a compound with moments on an open d shell can be several times too narrow.", "The ground state leaves out spin–orbit coupling, which is strong on Ru, and can change or remove the moments, and with them the order and any gap."]}, "run_times": {"this_property": ["r²SCAN relaxation in a fixed cell, 9 runs (26 atoms, 140 k-points, spin-polarised): from 33 s (1 step) to 1.8 min (6 steps) on 16 vCPUs (AMD EPYC), summing to 9.5 min.", "r²SCAN single point with band energies, 3 runs (26 atoms, 140 k-points, bands at 56 k-points, spin-polarised): 40 to 50 s each on 16 vCPUs (AMD EPYC), summing to 2.3 min.", "Together these used 3.1 vCPU-hours."]}}